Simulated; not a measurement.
{"formula": "HfVSe4", "space_group": "P2/m", "property": "magnetic ground state among collinear orders", "method": {"name": "r²SCAN+rVV10", "program": "dft", "known_error": "On metals of V to Ni other than oxides and halides in our tests, it told rightly whether a magnet has a net moment or is an antiferromagnet in 82 of 96, made strong magnets' net moments 14% too large on average, and gave moments to 13 of 22 that have no magnetic order. Its competing phases and elements may have used any of our builds. Put on one zero, their energies agreed within 0.13 meV per atom in nine of ten, but about one magnetic run in fifty ended in another state."}, "notes": ["The moments are spins alone, and a site's is that within a sphere whose radius is about 0.4 of its atom's shortest bond.", "A label such as Se1 counts that element's sites, in the structure's order.", "The values with spin–orbit coupling rest on a further run, with no atom moved and the spins started along c. All the others leave it out.", "The polarisation is averaged over about 0.1 eV.", "Moments that are too large can reverse the polarisation's sign, as they do in iron.", "In our tests, without rVV10, r²SCAN made most magnetic metals' net moments too large, a few by over half. A weak moment can be several times too large, and even a large one may not be real.", "Without a U, r²SCAN+rVV10 can turn an insulating sulfide or selenide with moments into a metal, as r²SCAN did GaV₄S₈ in our tests, though most such metals had no gap in HSE06 either."], "caution": "Some of these results are doubtful; see the notes after them.", "structure": {"cell": {"a": 6.21, "b": 3.586, "c": 6.653, "beta": 107.66}, "sites": [["Hf", "1a", 0, 0, 0], ["V", "1e", 0.5, 0.5, 0], ["Se", "2m", 0.2697, 0, 0.7601], ["Se", "2n", 0.2571, 0.5, 0.251]], "relaxed_in": "r²SCAN+rVV10", "starting_structure": "a calculated one from the Alexandria database"}, "values": {"magnetic_order": "ferromagnetic", "kind_of_order_is_decided_in_this_method": false, "net_moment_μB_per_formula_unit": 1.16, "magnetisation_T": 0.095, "site_moments_μB": {"V": 1.39, "Se1": -0.11, "Se2": -0.06}, "spin_polarisation_at_fermi_level_percent": 57, "with_spin_orbit": {"sizes_of_spin_moments_μB": {"V": 1.39}, "net_spin_moment_μB_per_formula_unit": 1.17}, "without_it_on_the_same_k_points": {"sizes_of_spin_moments_μB": {"V": 1.38}, "net_spin_moment_μB_per_formula_unit": 1.13}, "list_of_orders": [{"order": "parallel spins", "energy_meV_per_magnetic_atom": 0}, {"order": "spins opposed in none of the V–V pairs at 3.59 Å, none at 6.21 Å and all at 6.65 Å", "energy_meV_per_magnetic_atom": 2.5}, {"order": "spins opposed in half of the V–V pairs at 3.59 Å, none at 6.21 Å and none at 6.65 Å", "energy_meV_per_magnetic_atom": 72}, {"order": "spins opposed in all of the V–V pairs at 3.59 Å, all at 6.21 Å and none at 6.65 Å", "energy_meV_per_magnetic_atom": 74}]}, "ground_state": {"method": "r²SCAN+rVV10", "program": "dft", "energy_above_hull_meV_per_atom": 62}, "notes_on_the_results": {"notes": ["By their coarse meshes of k-points, the list's energies can be several meV off.", "The magnetic order is undecided, since the lowest states are too close to rank with confidence. One of them has opposed spins and no net moment, and the values are for another.", "This is the lowest state found from 15 collinear starts. The list's distances and energies, per V, are from rougher runs with fewer k-points, on the structure relaxed from parallel spins. With the two compared states relaxed and with the full k-points, the best other state lies 0.6 meV per V higher. The list leaves out further states, from +75 up."]}}